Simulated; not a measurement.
{"material": "amorphous SiO₂/largely crystalline HfO₂ with an oxide layer of 50% In and 50% Mo", "family": "dipole layers between amorphous silica and largely crystalline hafnia", "design": {"dopant": "Mo", "codopant": "In", "share": 50}, "added_cations_1e14_per_cm2": {"In": 3.63, "Mo": 3.63}, "method": "Learned potentials made this structure. NEP89 quenched the two films, and PET-MAD relaxed them, and then, with every mass set to 25 u, melted the middle of the stack at 5000 K, held it at 3200 K for 4.5 ps, cooled it to 1400 K in 9 ps and then to 100 K, and relaxed it. r²SCAN at 500 eV (PAW, Γ point, dipole correction) then relaxed it for up to 12 steps, towards 0.12 eV/Å. Atoms tagged 0 stayed where the potentials put them, and those tagged 2 moved as one body. The undoped stacks' and crystalline oxides' values were calculated beforehand in the DFT code, with the same PAW files. A threshold shift is the vacuum step of a blank, which is the same stack with a layer of HfO₂, less this stack's.", "check_against_measurements": "This method missed its check: for six elements, differences between mean shifts were 0.32 V off, where 0.25 was allowed and predicting no change gives 0.44. That supports a large change's direction, and not its size. The other quantities are unchecked. No measured shift was compared for In. No measured shift was compared for Mo.", "limits": "There is no silicon channel, gate metal or fixed charge, and the layer was put at the interface by hand. The potentials have no explicit long-range electrostatics. PET-MAD's energies favour large dipoles more than r²SCAN's do, so it probably exaggerates differences between layers. The slab's free faces can set its gap. The melt's height is fixed by an assumed volume for each oxide, which the added thickness mostly repeats.", "note": "This is one small glass. Its step scatters from glass to glass by 0.6 to 1.2 V, depending on the layer, so only the mean of many is a prediction. A state's shares are as the DFT code divides it among the atoms, and another division would give other shares.", "zero_of_the_shifts": "The blank only adds HfO₂ to HfO₂, which should shift nothing, yet its vacuum step lies 0.26 ± 0.05 V from that of the stack with no layer, for an unknown cause. So the zero of these shifts is unsure by about that much, and those from the blank were mostly more negative than the measured ones. This layer's mean shift is negative from the blank and positive from the stack with no layer, so the calculation doesn't show which way it moves a threshold.", "threshold_shift_of_all_cells_V": {"mean": -0.236, "standard_error": 0.079, "cells": 126, "mean_from_the_stack_with_no_layer": 0.022}, "r2SCAN": {"vacuum_step_hafnia_less_silica_eV": 1.48, "slab_gap_eV": 0.574, "highest_filled_state_shares": {"Si": 0.0, "O": 0.95, "Hf": 0.05, "Mo": 0.0, "In": 0.0}, "lowest_empty_state_shares": {"Si": 0.03, "O": 0.4, "Hf": 0.0, "Mo": 0.57, "In": 0.0}, "threshold_shift_V": -2.72, "largest_force_left_eV_per_angstrom": 0.111, "dopants": {"In": {"effective_coordination_number": 4.83, "oxygen_bond_angstrom": 2.119, "share_of_its_oxygens_on_Si": 0.4, "share_of_its_oxygens_on_Hf": 0.4}, "Mo": {"effective_coordination_number": 3.88, "oxygen_bond_angstrom": 1.771, "share_of_its_oxygens_on_Si": 0.47, "share_of_its_oxygens_on_Hf": 0.24}}, "Si_O_Si_bridges": 41, "oxygens_on_one_Si": 14, "O_O_bonds": 0}, "structure_from_the_learned_potentials": {"cell_angstrom": [10.5, 10.5, 30.0], "elements": "Si Si O O O O Si Si O Si Si Si O O Si O O O O O Si Si Si O Si Si O O Si Si O Si O O O O O Si Si O O O O O O O O O O O Si O Si O O O Si O O O Si O O O O O O O O Si Si O O O O O Hf Hf Hf O O O Hf O O O O O Hf O Hf O Hf O O O O Hf O O Hf O Hf Hf Hf O O Hf Hf O Hf O O O O O Hf O O O O O Hf Hf Hf O Hf O Hf O O O O O O Hf O O O O O Hf O Hf O O O O Mo O O O O O O O Mo Mo In O O Mo O In O In O In O O", "tags": "11101110100010000010101010011111000100001110011001001010010111100110010111211111121212222121212112221222111211222212111221212112221111222222112111111111111111111111111111", "positions_angstrom": [[1.848, 2.169, 13.869], [9.726, 1.963, 9.07], [1.746, 5.614, 9.519], [2.651, 1.291, 7.267], [10.364, 9.551, 11.955], [2.52, 7.213, 15.189], [6.447, 5.834, 15.754], [8.625, 1.405, 6.157], [7.977, 6.308, 11.49], [2.862, 2.906, 7.197], [1.826, 6.92, 8.55], [10.411, 3.842, 6.108], [5.656, 5.676, 10.237], [6.499, 3.457, 7.431], [7.624, 4.631, 7.475], [4.256, 3.054, 6.276], [7.015, 5.874, 6.651], [8.949, 10.359, 5.735], [7.575, 8.755, 12.962], [7.37, 8.236, 5.609], [1.358, 6.519, 16.009], [3.783, 0.12, 7.304], [1.792, 3.984, 9.5], [3.461, 9.398, 6.273], [7.192, 7.72, 11.837], [7.291, 8.768, 8.815], [8.755, 1.414, 7.8], [9.23, 4.431, 13.36], [0.188, 4.56, 13.999], [7.195, 5.195, 10.552], [2.388, 0.927, 14.62], [4.672, 6.542, 11.204], [2.096, 7.242, 5.404], [6.136, 8.044, 7.925], [7.091, 1.838, 5.671], [3.651, 5.555, 11.966], [9.135, 4.276, 7.02], [0.604, 6.722, 5.891], [6.324, 7.329, 6.462], [3.176, 3.6, 8.656], [0.648, 3.069, 14.475], [1.088, 1.508, 12.453], [5.607, 2.241, 9.832], [7.843, 4.937, 9.038], [9.776, 2.42, 5.525], [7.296, 8.286, 10.315], [1.655, 8.33, 9.329], [1.421, 3.504, 6.69], [3.222, 7.095, 7.727], [0.377, 3.161, 9.075], [3.409, 7.758, 6.249], [8.639, 8.682, 7.856], [7.632, 4.278, 13.32], [4.869, 7.239, 5.74], [2.549, 9.972, 11.054], [10.0, 7.893, 5.626], [8.78, 8.806, 6.208], [3.576, 4.223, 18.966], [7.026, 10.352, 9.063], [7.135, 4.042, 11.752], [2.546, 4.436, 12.3], [7.012, 5.453, 14.25], [2.129, 3.559, 11.0], [5.224, 0.85, 7.08], [3.758, 9.966, 8.765], [1.209, 5.135, 12.871], [3.93, 7.747, 10.388], [0.204, 5.249, 5.271], [0.657, 6.54, 7.509], [3.072, 8.978, 9.838], [5.748, 2.313, 6.559], [8.603, 2.182, 10.216], [3.517, 0.755, 18.994], [7.59, 2.52, 17.101], [7.925, 2.448, 24.724], [8.967, 9.283, 20.582], [7.556, 5.823, 19.35], [4.88, 4.203, 20.592], [4.944, 7.66, 20.48], [0.943, 9.472, 21.056], [2.977, 3.265, 13.36], [2.675, 5.953, 24.718], [10.189, 7.62, 20.575], [10.367, 2.451, 24.667], [0.963, 2.407, 21.051], [7.927, 5.947, 24.719], [2.668, 9.452, 24.721], [10.321, 7.704, 22.71], [9.072, 7.7, 24.297], [0.99, 5.943, 21.056], [6.485, 9.448, 23.196], [1.0, 0.718, 19.12], [9.072, 0.697, 24.299], [3.698, 2.484, 20.81], [7.598, 4.195, 22.907], [3.811, 7.416, 18.688], [6.231, 9.514, 21.034], [3.819, 0.699, 24.297], [5.071, 0.698, 22.712], [7.6, 0.696, 22.911], [2.251, 2.439, 19.333], [5.072, 7.697, 22.71], [3.819, 7.701, 24.294], [3.821, 4.2, 24.298], [10.105, 0.694, 20.587], [4.789, 9.681, 15.706], [8.758, 4.153, 19.057], [1.235, 5.953, 23.191], [7.44, 9.637, 19.33], [6.243, 5.93, 21.02], [6.485, 5.947, 23.196], [7.599, 7.699, 22.909], [5.071, 4.198, 22.714], [10.322, 0.699, 22.711], [8.954, 2.457, 20.903], [10.368, 5.952, 24.664], [2.284, 5.932, 19.356], [8.705, 0.783, 19.087], [2.533, 2.457, 17.188], [2.349, 7.704, 22.902], [2.35, 0.702, 22.905], [3.745, 9.352, 20.636], [6.484, 2.445, 23.197], [7.564, 2.484, 19.387], [1.232, 9.453, 23.191], [2.491, 9.467, 17.276], [4.828, 0.715, 20.562], [10.363, 9.453, 24.666], [1.236, 2.452, 23.193], [2.674, 2.452, 24.722], [6.236, 2.443, 21.033], [6.531, 7.737, 19.149], [8.94, 5.95, 20.877], [1.207, 7.705, 19.207], [5.11, 9.448, 24.664], [9.072, 4.197, 24.294], [5.116, 2.448, 24.67], [5.118, 5.952, 24.67], [7.92, 9.448, 24.729], [2.35, 4.201, 22.907], [3.722, 5.978, 20.805], [10.111, 4.178, 20.603], [10.322, 4.198, 22.708], [2.23, 9.547, 19.275], [5.642, 7.225, 15.617], [6.249, 4.192, 19.104], [0.274, 5.549, 15.258], [1.066, 4.193, 19.205], [6.91, 1.265, 10.272], [7.208, 2.902, 14.104], [6.584, 0.702, 11.826], [5.637, 7.318, 12.233], [5.047, 1.995, 15.993], [8.318, 7.738, 15.228], [8.294, 9.179, 17.389], [2.145, 5.674, 17.179], [8.943, 7.639, 16.853], [6.772, 1.999, 15.664], [3.873, 8.013, 16.587], [9.126, 7.077, 18.696], [7.615, 6.058, 16.958], [0.877, 0.187, 11.282], [5.461, 4.654, 16.195], [3.356, 0.639, 16.426], [0.257, 7.631, 16.612], [6.439, 8.976, 14.663], [6.2, 0.745, 19.055], [3.676, 4.091, 16.881], [7.295, 0.375, 15.322], [0.14, 0.689, 9.669]]}, "structure_after_r2SCAN": {"cell_angstrom": [10.5, 10.5, 30.0], "elements": "Si Si O O O O Si Si O Si Si Si O O Si O O O O O Si Si Si O Si Si O O Si Si O Si O O O O O Si Si O O O O O O O O O O O Si O Si O O O Si O O O Si O O O O O O O O Si Si O O O O O Hf Hf Hf O O O Hf O O O O O Hf O Hf O Hf O O O O Hf O O Hf O Hf Hf Hf O O Hf Hf O Hf O O O O O Hf O O O O O Hf Hf Hf O Hf O Hf O O O O O O Hf O O O O O Hf O Hf O O O O Mo O O O O O O O Mo Mo In O O Mo O In O In O In O O", "tags": "11101110100010000010101010011111000100001110011001001010010111100110010111211111121212222121212112221222111211222212111221212112221111222222112111111111111111111111111111", "positions_angstrom": [[2.026, 1.999, 13.856], [9.756, 1.91, 9.091], [1.745, 5.603, 9.504], [2.651, 1.291, 7.267], [10.434, 9.452, 11.918], [2.64, 6.913, 14.964], [6.636, 5.561, 15.624], [8.625, 1.405, 6.157], [8.016, 6.251, 11.457], [2.862, 2.906, 7.197], [1.826, 6.92, 8.55], [10.411, 3.842, 6.108], [5.681, 5.616, 10.235], [6.499, 3.457, 7.431], [7.624, 4.631, 7.475], [4.256, 3.054, 6.276], [7.015, 5.874, 6.651], [8.949, 10.359, 5.735], [7.665, 8.717, 12.896], [7.37, 8.236, 5.609], [1.505, 6.272, 15.869], [3.783, 0.12, 7.304], [1.791, 3.971, 9.508], [3.461, 9.398, 6.273], [7.248, 7.664, 11.817], [7.291, 8.768, 8.815], [8.755, 1.414, 7.8], [9.384, 4.143, 13.216], [0.281, 4.333, 13.975], [7.22, 5.148, 10.549], [2.624, 0.716, 14.478], [4.71, 6.488, 11.208], [2.096, 7.242, 5.404], [6.136, 8.044, 7.925], [7.091, 1.838, 5.671], [3.699, 5.474, 11.938], [9.135, 4.276, 7.02], [0.604, 6.722, 5.891], [6.324, 7.329, 6.462], [3.176, 3.6, 8.656], [0.81, 2.87, 14.46], [1.167, 1.386, 12.436], [5.607, 2.226, 9.785], [7.843, 4.937, 9.038], [9.776, 2.42, 5.525], [7.327, 8.229, 10.284], [1.683, 8.329, 9.33], [1.421, 3.504, 6.69], [3.222, 7.095, 7.727], [0.377, 3.142, 9.066], [3.409, 7.758, 6.249], [8.639, 8.682, 7.856], [7.777, 4.048, 13.218], [4.869, 7.239, 5.74], [2.635, 9.919, 11.07], [10.0, 7.893, 5.626], [8.78, 8.806, 6.208], [3.818, 3.937, 18.775], [7.026, 10.352, 9.063], [7.23, 3.922, 11.648], [2.635, 4.324, 12.3], [7.202, 5.256, 14.102], [2.154, 3.5, 10.979], [5.224, 0.85, 7.08], [3.758, 9.966, 8.765], [1.306, 4.987, 12.896], [3.969, 7.686, 10.363], [0.204, 5.249, 5.271], [0.657, 6.54, 7.509], [3.125, 8.942, 9.849], [5.748, 2.313, 6.559], [8.638, 2.1, 10.237], [3.76, 0.443, 18.743], [7.8, 2.292, 16.95], [8.168, 2.133, 24.54], [9.212, 8.966, 20.394], [7.783, 5.507, 19.184], [5.118, 3.894, 20.419], [5.187, 7.359, 20.311], [1.187, 9.16, 20.862], [3.112, 3.119, 13.293], [2.918, 5.637, 24.533], [10.425, 7.312, 20.418], [10.61, 2.136, 24.483], [1.2, 2.1, 20.854], [8.17, 5.631, 24.535], [2.912, 9.136, 24.537], [10.564, 7.388, 22.526], [9.315, 7.385, 24.112], [1.228, 5.63, 20.87], [6.728, 9.132, 23.012], [1.24, 0.408, 18.941], [9.316, 0.382, 24.115], [3.927, 2.166, 20.595], [7.841, 3.879, 22.723], [4.02, 7.137, 18.521], [6.464, 9.203, 20.845], [4.062, 0.384, 24.113], [5.314, 0.383, 22.528], [7.843, 0.38, 22.726], [2.466, 2.132, 19.152], [5.315, 7.382, 22.526], [4.062, 7.386, 24.11], [4.064, 3.885, 24.114], [10.344, 0.386, 20.41], [4.955, 9.395, 15.634], [8.997, 3.85, 18.886], [1.478, 5.638, 23.006], [7.677, 9.332, 19.168], [6.477, 5.619, 20.832], [6.728, 5.632, 23.011], [7.842, 7.384, 22.724], [5.314, 3.883, 22.53], [10.566, 0.384, 22.527], [9.192, 2.148, 20.73], [10.611, 5.637, 24.48], [2.517, 5.629, 19.198], [8.943, 0.476, 18.913], [2.703, 2.203, 16.987], [2.592, 7.388, 22.718], [2.593, 0.387, 22.721], [3.983, 9.059, 20.442], [6.727, 2.13, 23.013], [7.808, 2.177, 19.232], [1.476, 9.137, 23.007], [2.613, 9.145, 17.084], [5.067, 0.408, 20.368], [10.606, 9.137, 24.482], [1.479, 2.136, 23.009], [2.917, 2.136, 24.538], [6.465, 2.13, 20.845], [6.767, 7.425, 18.971], [9.175, 5.656, 20.688], [1.419, 7.387, 19.025], [5.353, 9.132, 24.48], [9.315, 3.881, 24.11], [5.359, 2.132, 24.486], [5.361, 5.636, 24.486], [8.164, 9.133, 24.545], [2.593, 3.886, 22.723], [3.959, 5.674, 20.629], [10.351, 3.871, 20.427], [10.565, 3.882, 22.524], [2.451, 9.219, 19.108], [5.772, 6.914, 15.507], [6.483, 3.885, 18.927], [0.314, 5.312, 15.237], [1.308, 3.889, 19.02], [6.9, 1.263, 10.284], [7.337, 2.663, 13.935], [6.502, 0.675, 11.801], [5.691, 7.264, 12.213], [5.22, 1.703, 15.896], [8.453, 7.487, 15.067], [8.477, 8.89, 17.218], [2.358, 5.422, 16.992], [9.139, 7.351, 16.692], [6.931, 1.797, 15.546], [3.992, 7.696, 16.42], [9.35, 6.77, 18.484], [7.815, 5.766, 16.788], [0.939, 0.099, 11.263], [5.71, 4.292, 15.974], [3.535, 0.348, 16.36], [0.451, 7.433, 16.437], [6.665, 8.738, 14.718], [6.441, 0.435, 18.868], [3.904, 3.808, 16.718], [7.474, 0.184, 15.197], [0.191, 0.642, 9.646]]}, "run_times": ["melt and quench of 2 cells with the learned potential PET-MAD, 64 runs (170 atoms): 1,964 to 9,350 s each on 4 vCPUs (AMD EPYC, Intel Xeon).", "r²SCAN relaxation, 128 runs (170 atoms): 116 to 1,309 s each on 16 vCPUs (AMD EPYC, Intel Xeon).", "HSE06 single point, 4 runs (170 atoms): 805 to 995 s each on 16 vCPUs (Intel Xeon)."]}